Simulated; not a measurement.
{"formula": "Zr2SnC", "space_group": "P6_3/mmc", "property": "relaxed structure and ground state", "method": {"name": "r²SCAN+rVV10", "program": "dft", "spin_orbit_shift_from": {"band gap": "r²SCAN+rVV10+SOC", "formation energy": "r²SCAN+rVV10+SOC"}, "in_general": "The crystal is relaxed with density functional theory in a plane-wave PAW code, using r²SCAN+rVV10, with spin. That is r²SCAN, a meta-GGA functional, with the nonlocal rVV10 term for dispersion forces. DFT starts from a learned potential's guess (PET-MAD or PET-OMat) where that lies near the starting structure, and from the starting structure too where the guess goes far. A few collinear magnetic orders are tried wherever a moment survives, and the relaxation keeps the starting symmetry unless such an order lowers it. All this is at 0 K, for perfectly ordered crystals, without zero-point energy, spin–orbit coupling or a Hubbard U."}, "structure": {"cell": {"a": 3.365, "c": 14.625}, "sites": [["Zr", "4f", "1/3", "2/3", 0.5854], ["Sn", "2c", "1/3", "2/3", 0.25], ["C", "2a", 0, 0, 0]], "relaxed_in": "r²SCAN+rVV10", "starting_structure": "a calculated one from the Materials Project", "before_relaxation": {"space_group": "P6_3/mmc", "cell": {"a": 3.377, "c": 14.655}, "sites": [["Zr", "4f", "1/3", "2/3", 0.5849], ["Sn", "2c", "1/3", "2/3", 0.25], ["C", "2a", 0, 0, 0]]}}, "values": {"volume_Å3_per_atom": 17.93, "density_g_per_cm3": 7.25, "formation_energy_eV_per_atom": -0.915, "cohesive_energy_eV_per_atom": 6.7, "band_gap_eV": 0.0, "formation_energy_with_spin_orbit_eV_per_atom": -0.916, "band_gap_with_spin_orbit_eV": 0.0, "magnetic_order": "none"}, "notes_on_the_results": {"notes": ["Relaxed Zr₂SnC: space group P6_3/mmc, 8 atoms in the primitive cell, 17.93 Å³ per atom, 7.25 g/cm³", "Neighbours: Zr has 3 C at 2.31 Å, 3 Sn at 3.09 Å and 9 Zr (3 at 3.17 and 6 at 3.36 Å). Sn has 6 Zr at 3.09 Å and 6 Sn at 3.36 Å [anticuboctahedron]. C has 6 Zr at 2.31 Å [CZr₆ octahedron, angles 86 to 94°].", "Formation energy: −0.915 eV per atom, from ω-Zr (space group P6/mmm, lower in r²SCAN+rVV10 than its usual form), grey Sn (space group Fd-3m) and graphite (space group P6_3/mmc).", "Magnetism: no moments. No lower state came from starting with parallel spins.", "Band gap (r²SCAN+rVV10): none, so it is a metal. The density of states at the Fermi level, averaged over about 0.1 eV, is 0.39 per eV per atom.", "In r²SCAN+rVV10 it is a metal with spin–orbit coupling and without it. The coupling hardly changes the density of states at the Fermi level.", "In r²SCAN+rVV10 the coupling lowers the formation energy by 0.001 eV per atom, to −0.916."]}, "run_times": {"this_calculation": ["r²SCAN+rVV10 single point, 5 runs (8 atoms): from 10 s (363 k-points, light settings) to 21 s (363 k-points, spin-polarised, light settings) on 4 vCPUs (Intel Xeon), summing to 75 s.", "r²SCAN+rVV10 relaxation, 2 runs (8 atoms): 7 s (363 k-points, 5 steps) and 8 s (900 k-points, 3 steps) on 16 vCPUs (Intel Xeon).", "r²SCAN+rVV10 single point with band energies (8 atoms, 432 k-points, bands at 148 k-points): 6 s on 16 vCPUs (Intel Xeon).", "r²SCAN+rVV10 single point with density of states (8 atoms, 162 k-points, 1,296-point k-mesh for the density of states): 21 s on 4 vCPUs (Intel Xeon).", "r²SCAN+rVV10+SOC single point with density of states (8 atoms, 162 k-points, 1,296-point k-mesh for the density of states): 13 s on 16 vCPUs (Intel Xeon).", "Together these used 15 vCPU-minutes."]}}